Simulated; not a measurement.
{"formula": "PrSc(BO3)2", "space_group": "R-3", "property": "relaxed structure and formation energy", "method": {"name": "r²SCAN", "program": "our DFT code", "known_error": "On compounds of trivalent lanthanides with 4f in the core in our tests, it missed measured volumes by 1.5% and five formation enthalpies by 0.1 eV per atom on average. Its competing phases and elements may have used any of our builds. Put on one zero, their energies agreed within 0.13 meV per atom in nine of ten, but about one magnetic run in fifty ended in another state."}, "notes": ["A learned potential took the relaxation's first steps, and DFT finished it. No distortion of lower symmetry was looked for, except any that an order of spins or orbitals brings, so the crystal may be unstable against one.", "The hull is built from a list of measured and predicted phases of these elements, in the same method. Most of those were relaxed by a learned potential and then loosely by DFT, which in a few left the potential's cell as it was.", "Our list of phases has no other structure of this formula, so none was compared.", "Pr is calculated as trivalent, with its 4f electrons held in the core, so their moment and levels are left out. Its PAW file is pslibrary's, regenerated with an added f projector that was set by agreement with VASP.", "Holding 4f in the core leaves false steps in formation energy from one lanthanide to the next. In our tests against measurement, and relative to La₂O₃, the sesquioxides in plain r²SCAN are bound too weakly by 0.4 eV for each Pr, 0.25 for Nd and 0.1 for Sm, and too strongly by up to 0.1 for Tb to Er and 0.2 for Tm. Gd's and Lu's, with 4f in the valence, are 0.15 and 0.2 too weak on that scale. The steps are smaller in alloys. The energy above the hull mostly cancels these steps. A frozen 4f shell overstates the lanthanides' contraction. In our r²SCAN tests against measured cells, insulators' volumes were typically 2% too large with Pr or Nd and 1 to 2% too small with Dy to Tm, against 0.5% too large with Y, La or Lu. Pr's filled 4f level can really lie above the anions' bands, and narrow the gap greatly. Pr₂O₃'s measured optical gap is 3.9 eV (quoted by Boust et al., arXiv:2110.00400), while in our test HSE06 gave 5.3 with Pr's 4f shell frozen.", "The gap in r²SCAN is usually too narrow, unless a real 4f level lies inside it."], "structure": {"cell": {"a": 4.963, "c": 16.421}, "sites": [["Pr", "3a", 0, 0, 0], ["Sc", "3b", 0, 0, 0.5], ["B", "6c", 0, 0, 0.2418], ["O", "18f", 0.0396, 0.2949, 0.2439]], "relaxed_in": "r²SCAN", "before_relaxation": {"source": "a calculated one from the Alexandria database", "space_group": "R-3", "cell": {"a": 4.992, "c": 16.571}, "sites": [["Pr", "3a", 0, 0, 0], ["Sc", "3b", 0, 0, 0.5], ["B", "6c", 0, 0, 0.2419], ["O", "18f", 0.0366, 0.2943, 0.244]]}}, "values": {"formation_energy_eV_per_atom": -3.257, "energy_above_hull_meV_per_atom": 21, "band_gap_eV": 5.1, "gap_is_direct": true, "least_direct_gap_eV": 5.1, "density_g_per_cm3": 4.32, "volume_Å3_per_atom": 11.68, "magnetic_order_without_4f_moments": "none", "dimensions_of_bonding": 3, "is_polar": false, "nearest_neighbours_Å": {"B–O": 1.38, "Sc–O": 2.11, "Pr–O": 2.44}, "neighbours": {"Pr": "6 O at 2.44 Å [PrO₆ octahedron]", "Sc": "6 O at 2.11 Å [ScO₆ octahedron]", "B": "3 O at 1.38 Å", "O": "1 B at 1.38 Å, 1 Sc at 2.11 Å (B–O–Sc 126°) and 1 Pr at 2.44 Å"}, "shortest_distances_of_other_pairs_Å": {"Pr–Sc": 3.96}, "lowest_mixture_of_other_formulas": [{"formula": "PrSc3(BO3)4", "space_group": "C2/c", "share_of_atoms": 0.667, "formation_energy_eV_per_atom": -3.279, "structure_is_from": "the Materials Project"}, {"formula": "PrBO3", "space_group": "Pnma", "share_of_atoms": 0.333, "formation_energy_eV_per_atom": -3.277, "structure_is_from": "the Materials Project"}], "energy_above_that_mixture_meV_per_atom": 21}, "notes_on_the_results": {"notes": ["Through its 6 O, Pr shares corners with 6 Sc and 6 B. Through its 6 O, Sc shares corners with 6 Pr and 6 B. Through its 3 O, B shares corners with 3 Pr and 3 Sc.", "The formation energy is relative to double hcp Pr, hcp Sc (ferromagnetic in r²SCAN, unlike the real metal; the moments lower that metal by about 40 meV per Sc atom), α-rhombohedral B and O₂ molecules.", "The relaxed crystal is itself among the listed phases, one built by analogy with a form of TmScB₂O₆.", "No moments survive from a start with parallel spins.", "The band gap is direct, at the zone-boundary point k = (0, 0.5, 1). Here k is in the reciprocal axes of the conventional cell."]}, "run_times": {"relaxation_and_ground_state": ["The learned potential PET-OMat, first guess at the structure, which DFT may not use (10 atoms): 8 s on 4 vCPUs (AMD EPYC).", "Our DFT code, r²SCAN single point, 2 runs (10 atoms): 6 s (81 k-points, spin-polarised) and 8 s (400 k-points) on 4 vCPUs (Intel Xeon).", "Our DFT code, r²SCAN relaxation (10 atoms, 81 k-points, 6 steps): 8 s on 4 vCPUs (Intel Xeon).", "Our DFT code, r²SCAN single point with band energies, 3 runs (10 atoms, 81 k-points): from 6 s (bands at 19 k-points) to 12 s (bands at 138 k-points) on 4 vCPUs, summing to 25 s.", "Together these used 3.7 vCPU-minutes."]}}